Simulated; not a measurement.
{"formula": "MnCu8", "space_group": "I4/mmm", "property": "relaxed structure and formation energy", "method": {"name": "r²SCAN", "program": "dft", "known_error": "On magnetic metals in our tests, it missed measured formation enthalpies by 0.08 eV per atom and volumes by 2% on average. Its competing phases and elements may have used any of our builds. Put on one zero, their energies agreed within 0.13 meV per atom in nine of ten, but about one magnetic run in fifty ended in another state."}, "notes": ["A learned potential took the relaxation's first steps, and DFT finished it. No distortion of lower symmetry was looked for, except any that an order of spins or orbitals brings, so the crystal may be unstable against one.", "The hull is built from a list of measured and predicted phases of these elements, in the same method. Most of those were relaxed by a learned potential and then loosely by DFT, which in a few left the potential's cell as it was.", "In our tests the cohesive energies of 22 transition metals missed by 0.4 eV per atom on average, and a compound carries its elements' errors in proportion.", "The states at the Fermi level are averaged over about 0.1 eV.", "A label such as Cu1 counts that element's sites, in the structure's order.", "The formation energy is relative to antiferromagnetic δ-Mn (lower in r²SCAN than its usual form) and fcc Cu.", "Our list of phases has no other structure of this formula, so none was compared.", "r²SCAN can give a metal moments that are too large, or that the real one lacks, and can choose the wrong order."], "values": {"formation_energy_eV_per_atom": 0.0, "energy_above_hull_meV_per_atom": 20, "cohesive_energy_eV_per_atom": 3.82, "band_gap_eV": 0.0, "states_at_fermi_level_per_eV_per_atom": 0.36, "unenhanced_sommerfeld_coefficient_mJ_per_K2_per_mol_of_atoms": 0.86, "density_g_per_cm3": 8.78, "volume_Å3_per_atom": 11.84, "magnetic_order": "antiferromagnetic", "kind_of_order_is_decided_in_this_method": true, "net_moment_μB_per_formula_unit": 0.0, "dimensions_of_bonding": 3, "is_polar": false, "nearest_neighbours_Å": {"Cu–Cu": 2.52, "Mn–Cu": 2.58}, "neighbours": {"Mn": "12 Cu at 2.58 Å [cuboctahedron]", "Cu1": "10 Cu at 2.52 to 2.60 Å and 2 Mn at 2.58 Å [cuboctahedron]", "Cu2": "11 Cu (1 at 2.52, 6 at 2.54 and 4 at 2.57 Å) and 1 Mn at 2.58 Å [cuboctahedron]"}, "shortest_distances_of_other_pairs_Å": {"Mn–Mn": 3.62}, "lowest_mixture_of_other_formulas": [{"formula": "MnCu4", "space_group": "I4/m", "share_of_atoms": 0.556, "formation_energy_eV_per_atom": -0.036, "structure_is_by_analogy": true}, {"formula": "Cu", "share_of_atoms": 0.444}], "energy_above_that_mixture_meV_per_atom": 20}, "structure": {"cell": {"a": 7.67, "c": 3.621}, "sites": [["Mn", "2a", 0, 0, 0], ["Cu", "8h", 0.3306, 0.3306, 0], ["Cu", "8i", 0.3358, 0, 0]], "relaxed_in": "r²SCAN", "before_relaxation": {"source": "a calculated one from the Alexandria database", "space_group": "I4/mmm", "cell": {"a": 7.773, "c": 3.637}, "sites": [["Mn", "2a", 0, 0, 0], ["Cu", "8h", 0.332, 0.332, 0], ["Cu", "8i", 0.3347, 0, 0]]}}, "notes_on_the_results": {"notes": ["The relaxed crystal is itself among the listed phases, one from Alexandria."]}, "run_times": {"relaxation_and_ground_state": ["The learned potential PET-OMat, first guess at the structure, which DFT may not use (9 atoms): 9 s on 4 vCPUs (AMD EPYC).", "r²SCAN single point, 10 runs (spin-polarised): from 7 s (9 atoms, 81 k-points) to 2.1 min (18 atoms, 324 k-points, light settings) on 4 vCPUs, summing to 8.1 min.", "r²SCAN single point (36 atoms, 192 k-points, spin-polarised, light settings): 61 s on 16 vCPUs (AMD EPYC).", "r²SCAN single point (36 atoms, 192 k-points, spin-polarised, light settings): 5 s on one H100 GPU.", "r²SCAN relaxation, 3 runs (9 atoms, spin-polarised): from 34 s (360 k-points, 5 steps) to 60 s (1,296 k-points, 4 steps) on 4 vCPUs, summing to 2.6 min.", "r²SCAN relaxation (18 atoms, 648 k-points, spin-polarised, 6 steps): 35 s on 16 vCPUs (AMD EPYC).", "r²SCAN single point with band energies (18 atoms, 648 k-points, bands at 128 k-points, spin-polarised): 88 s on 4 vCPUs (AMD EPYC 9R45).", "Together these used 75 vCPU-minutes and 5 s of an H100."]}}